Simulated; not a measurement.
{"material": "amorphous Al₀.₉Nb₀.₁O₁.₆ on monolayer MoS₂", "family": "amorphous insulators on monolayer channels", "design": {"channel": "MoS2", "host": "Al", "guest": "Nb", "share": 0.1, "nitrogen": 0}, "what": "one periodic stack of amorphous Al₀.₉Nb₀.₁O₁.₆ and monolayer MoS₂, with two interfaces", "formula": "Al45Mo12Nb5H8O84S24", "method": "A stack is periodic, with one perfect trigonal prismatic sheet of 12 formula units between the two faces of a film of the insulator. The film was melted and quenched alone by the learned potential PET-MAD, with every mass set to 25 u, and four hydrogens on each face, which extra anions balance (two H₂O in an oxide). Restraints kept it within 21 Å, the anions apart, and each hydrogen on an anion near its face. That potential, with D3's dispersion, laid the sheet on the film and set the stack's height. Then r²SCAN+rVV10 relaxed its atoms for up to about eight steps at Γ, and r²SCAN at one other k-point lined up the sheet and the film's middle by the potentials at their atoms. The insulator's edges are medians over 6 cells of the glass alone, which PET-MAD quenched and r²SCAN relaxed. They are from PBE0 with 1/ε∞ of exact exchange, in one snapshot of PET-MAD's zero-point and 300 K vibrations. The sheet is cut from the 2H crystal, as r²SCAN+rVV10 relaxes that. Its edges are the free sheet's in HSE06, each moved as spin–orbit coupling moves r²SCAN's. The code is our DFT code, but for the crystal, the spin–orbit shifts and the glass's ε∞, which are VASP's.", "check_against_measurements": {"summary": "This method failed its check, against 20 barriers for holes by photoemission on MoS₂ and WS₂ of one or more layers. A change of insulator was 1.31 eV off (root mean square), where 0.5 was allowed and predicting no change gives 1.28. The values were 1.0 eV off, and the worst, one each of TiO₂ and ZnO, 2.5 eV. Three changes of channel on silica were 0.95 eV off, against 0.57. Six conduction edges by internal photoemission were from 0.4 eV too low to 1.4 eV too high. These figures are from before hydrogen was tethered to the anions in the melt. The channel's gap, which the barrier for electrons subtracts, is unchecked, as are the density, the permittivity and the bonds.", "properties": {}}, "caveats": ["The barriers rest on the dipoles of the film's faces, which the potential and the assumed amount of hydrogen set, and the standard errors leave that out. The potential feels no long-range field, and nothing keeps a film unpolarised. So a stack's barriers are for the film's middle, between faces whose own can differ by 2 eV. An insulator that is grown on a sheet may meet it quite differently, and its screening of the sheet's gap isn't included.", "A stack has a gap if r²SCAN gives it over 0.3 eV at its one k-point. The others are averaged in, and the mean is unsound if they are the majority.", "By our own rule, a cell is partly crystallised if its cations' strongest Bragg peak is over half a perfect crystal's. Glassy ones have 0.15 to 0.4 of it, and some lie between.", "The hybrid's gaps of these glasses can miss those of real films by about 2 eV either way. Silica's is 9.9 eV against a measured 8.9 (Afanas'ev and Stesmans, 2000).", "The quick quench leaves defects in some films, such as molecules of water, or silicon with under four anions."], "against_photoemission": "This very pair wasn't compared. In the check's Al₂O₃ on monolayer MoS₂, the insulator's conduction edge over the channel's valence edge is 0.31 eV above one group's measured value, and the barrier for holes is 0.61 eV below one group's measured value. In the check's Al₂O₃ on multilayer MoS₂, the barrier for holes is within 0.1 eV of the median of 2 series of measurements (whose values span 0.0 eV). This design may miss by another amount.", "this_stack": {"electron_barrier_ev": 1.085, "hole_barrier_ev": 3.749, "r2scan_gap_at_one_k_point_ev": 1.282}, "mean_of_all_stacks": {"electron_barrier_ev": 1.982, "hole_barrier_ev": 2.853, "percent_with_a_gap": 100.0}, "partly_crystallised": false, "strongest_bragg_peak_of_the_cations": 0.185, "closest_pair_across_without_hydrogen": {"atoms": "S–O", "angstrom": 3.02}, "hydrogens_on_no_anion": 0, "oxygens_with_two_or_more_hydrogens": 1, "quench_ps": 13.8, "structure_from_learned_potential": {"lattice_angstrom": [[11.0, 0.0, 0.0], [-5.5, 9.526, 0.0], [0.0, 0.0, 26.549]], "sites_fractional": [["Mo", 0.1523, 0.6574, 0.053], ["S", 0.8179, 0.3246, 0.9947], ["S", 0.8209, 0.3261, 0.1118], ["Mo", 0.3193, 0.9919, 0.0535], ["S", 0.9852, 0.6573, 0.9951], ["S", 0.9861, 0.6579, 0.1119], ["Mo", 0.1533, 0.1579, 0.0529], ["S", 0.8191, 0.8246, 0.995], ["S", 0.8194, 0.8245, 0.112], ["Mo", 0.3195, 0.4911, 0.0526], ["S", 0.9859, 0.1569, 0.9944], ["S", 0.9874, 0.1595, 0.1114], ["Mo", 0.4859, 0.8245, 0.054], ["S", 0.153, 0.4918, 0.9938], ["S", 0.1516, 0.4896, 0.1103], ["Mo", 0.4861, 0.325, 0.0532], ["S", 0.1532, 0.9911, 0.9947], ["S", 0.1529, 0.9923, 0.1118], ["Mo", 0.6526, 0.6579, 0.0533], ["S", 0.3198, 0.324, 0.9942], ["S", 0.3192, 0.325, 0.1114], ["Mo", 0.8193, 0.9912, 0.0536], ["S", 0.4871, 0.6595, 0.9948], ["S", 0.4855, 0.6569, 0.1119], ["Mo", 0.6524, 0.1586, 0.054], ["S", 0.3203, 0.8255, 0.9951], ["S", 0.3183, 0.8246, 0.1119], ["Mo", 0.8188, 0.4915, 0.0534], ["S", 0.4861, 0.158, 0.995], ["S", 0.4854, 0.1591, 0.1122], ["Mo", 0.9863, 0.8248, 0.0533], ["S", 0.6527, 0.4919, 0.9948], ["S", 0.6523, 0.4917, 0.1118], ["Mo", 0.9857, 0.3244, 0.0524], ["S", 0.6513, 0.9915, 0.9963], ["S", 0.6532, 0.9922, 0.1126], ["O", 0.1922, 0.2177, 0.7773], ["Al", 0.5318, 0.8902, 0.2856], ["O", 0.9811, 0.4295, 0.6854], ["O", 0.4093, 0.3141, 0.3674], ["O", 0.1822, 0.4293, 0.3938], ["Al", 0.8141, 0.1041, 0.4474], ["Al", 0.7924, 0.467, 0.7523], ["O", 0.7779, 0.7175, 0.5204], ["O", 0.9852, 0.0868, 0.2622], ["O", 0.7604, 0.0497, 0.5124], ["O", 0.7212, 0.2034, 0.4505], ["Al", 0.4213, 0.5487, 0.8401], ["O", 0.6236, 0.2417, 0.3607], ["O", 0.2605, 0.2743, 0.4755], ["O", 0.3979, 0.9639, 0.7243], ["Al", 0.6232, 0.8866, 0.8476], ["O", 0.913, 0.4179, 0.3845], ["O", 0.4044, 0.5318, 0.5673], ["Al", 0.578, 0.3476, 0.6837], ["O", 0.9117, 0.6327, 0.3449], ["O", 0.2361, 0.9052, 0.4823], ["O", 0.8894, 0.794, 0.793], ["O", 0.9783, 0.2157, 0.4218], ["Al", 0.035, 0.3861, 0.6315], ["O", 0.1695, 0.6858, 0.4057], ["O", 0.5636, 0.5144, 0.4911], ["O", 0.031, 0.7608, 0.5469], ["O", 0.2562, 0.7115, 0.549], ["Al", 0.3132, 0.8915, 0.539], ["O", 0.1864, 0.546, 0.2141], ["O", 0.431, 0.3793, 0.8364], ["Al", 0.4427, 0.3347, 0.4872], ["Al", 0.5968, 0.7613, 0.6553], ["Al", 0.5341, 0.0128, 0.6774], ["Al", 0.1172, 0.088, 0.7296], ["O", 0.9547, 0.7382, 0.4439], ["O", 0.5061, 0.6149, 0.7777], ["Al", 0.7775, 0.9911, 0.7358], ["Nb", 0.3404, 0.1549, 0.6168], ["O", 0.1318, 0.9463, 0.7458], ["O", 0.4799, 0.2446, 0.5407], ["O", 0.9252, 0.7102, 0.6346], ["O", 0.1812, 0.7873, 0.7982], ["Al", 0.7052, 0.7223, 0.7722], ["Al", 0.9535, 0.5729, 0.6586], ["O", 0.8536, 0.1728, 0.3286], ["Nb", 0.0605, 0.8486, 0.8237], ["O", 0.6631, 0.065, 0.727], ["O", 0.0392, 0.259, 0.5176], ["O", 0.2615, 0.5266, 0.4774], ["Al", 0.8724, 0.194, 0.5497], ["O", 0.4425, 0.5889, 0.6692], ["O", 0.0096, 0.5329, 0.4853], ["Al", 0.5316, 0.0958, 0.77], ["O", 0.6862, 0.9309, 0.4328], ["O", 0.9496, 0.5013, 0.777], ["Al", 0.0614, 0.6135, 0.5418], ["O", 0.6948, 0.5379, 0.781], ["Al", 0.8111, 0.9902, 0.3053], ["O", 0.9284, 0.2075, 0.6125], ["O", 0.7683, 0.4793, 0.6843], ["O", 0.4599, 0.3824, 0.7259], ["Al", 0.7043, 0.2071, 0.3059], ["O", 0.0049, 0.7394, 0.8833], ["O", 0.9604, 0.0816, 0.7055], ["O", 0.9589, 0.9802, 0.6076], ["O", 0.5487, 0.888, 0.6429], ["Al", 0.3965, 0.5104, 0.7298], ["O", 0.5394, 0.9926, 0.8234], ["Al", 0.5729, 0.8992, 0.4852], ["O", 0.6947, 0.9239, 0.249], ["O", 0.9588, 0.2445, 0.7888], ["Al", 0.0572, 0.8566, 0.4887], ["Al", 0.8046, 0.7081, 0.3439], ["Al", 0.2157, 0.8487, 0.7354], ["O", 0.2284, 0.1948, 0.5748], ["Nb", 0.4429, 0.4869, 0.3423], ["O", 0.0134, 0.5183, 0.5993], ["Al", 0.0861, 0.5309, 0.7364], ["Al", 0.2955, 0.1924, 0.8255], ["Al", 0.6199, 0.7909, 0.3895], ["O", 0.5308, 0.7505, 0.5197], ["O", 0.1189, 0.6879, 0.7003], ["O", 0.7105, 0.8098, 0.7081], ["Al", 0.1301, 0.1611, 0.5199], ["O", 0.5193, 0.7132, 0.8672], ["Al", 0.1416, 0.3478, 0.4562], ["O", 0.5658, 0.0601, 0.2809], ["Al", 0.2404, 0.5674, 0.2761], ["O", 0.3413, 0.0094, 0.3869], ["O", 0.6351, 0.2925, 0.75], ["Al", 0.9276, 0.4982, 0.317], ["O", 0.623, 0.5838, 0.319], ["O", 0.7599, 0.2722, 0.5512], ["Al", 0.5334, 0.367, 0.7856], ["O", 0.2172, 0.4763, 0.7439], ["O", 0.4644, 0.3608, 0.6314], ["O", 0.7731, 0.4905, 0.4389], ["O", 0.1636, 0.0328, 0.8505], ["O", 0.4469, 0.6336, 0.388], ["O", 0.1983, 0.1271, 0.6672], ["O", 0.6372, 0.8877, 0.3366], ["O", 0.6788, 0.72, 0.6031], ["Al", 0.4533, 0.1844, 0.3847], ["Al", 0.0083, 0.3307, 0.3625], ["Al", 0.2911, 0.8643, 0.4227], ["O", 0.4113, 0.8101, 0.4451], ["O", 0.0266, 0.987, 0.5075], ["Al", 0.7569, 0.6345, 0.4583], ["Al", 0.0398, 0.1434, 0.6419], ["Al", 0.2867, 0.6155, 0.4173], ["O", 0.3732, 0.7377, 0.2874], ["O", 0.0781, 0.4754, 0.3115], ["O", 0.5153, 0.1689, 0.656], ["O", 0.2395, 0.4504, 0.8435], ["Al", 0.737, 0.3383, 0.4091], ["O", 0.7275, 0.004, 0.8934], ["Nb", 0.8891, 0.8004, 0.5849], ["Al", 0.5947, 0.6395, 0.542], ["Al", 0.3621, 0.4472, 0.625], ["O", 0.5167, 0.2507, 0.4497], ["Al", 0.1398, 0.344, 0.7955], ["O", 0.7221, 0.8948, 0.7937], ["O", 0.4309, 0.1683, 0.8009], ["O", 0.3181, 0.4584, 0.2927], ["O", 0.7182, 0.7066, 0.4045], ["O", 0.797, 0.3734, 0.2815], ["O", 0.4968, 0.9931, 0.5206], ["Nb", 0.6047, 0.1923, 0.5107], ["O", 0.8727, 0.8786, 0.3238], ["Al", 0.3496, 0.6276, 0.5286], ["Al", 0.9782, 0.5903, 0.4255], ["O", 0.3051, 0.9822, 0.5918], ["O", 0.1774, 0.353, 0.639], ["H", 0.0469, 0.1871, 0.2613], ["H", 0.2498, 0.6234, 0.1935], ["H", 0.0371, 0.0421, 0.2737], ["H", 0.7167, 0.9737, 0.2175], ["H", 0.7841, 0.978, 0.913], ["H", 0.9772, 0.6419, 0.8868], ["H", 0.4883, 0.004, 0.8508], ["H", 0.9081, 0.2913, 0.7983]]}, "structure_after_r2scan": {"lattice_angstrom": [[11.0, 0.0, 0.0], [-5.5, 9.526, 0.0], [0.0, 0.0, 26.549]], "sites_fractional": [["Mo", 0.0948, 0.5799, 0.0502], ["S", 0.7609, 0.247, 0.9913], ["S", 0.7617, 0.2471, 0.1091], ["Mo", 0.2617, 0.9142, 0.0503], ["S", 0.928, 0.5802, 0.9916], ["S", 0.9284, 0.5804, 0.1091], ["Mo", 0.0955, 0.0807, 0.0505], ["S", 0.7617, 0.7474, 0.9912], ["S", 0.7615, 0.7471, 0.1091], ["Mo", 0.2612, 0.4136, 0.0502], ["S", 0.929, 0.0803, 0.9919], ["S", 0.9279, 0.0808, 0.109], ["Mo", 0.4281, 0.7467, 0.0505], ["S", 0.0949, 0.4139, 0.9911], ["S", 0.0939, 0.4127, 0.1088], ["Mo", 0.4285, 0.2474, 0.0502], ["S", 0.0955, 0.9148, 0.9917], ["S", 0.095, 0.9139, 0.1093], ["Mo", 0.5949, 0.5807, 0.0501], ["S", 0.2616, 0.2471, 0.9913], ["S", 0.2621, 0.2477, 0.1092], ["Mo", 0.761, 0.9133, 0.0503], ["S", 0.4279, 0.5804, 0.9913], ["S", 0.4279, 0.5798, 0.1092], ["Mo", 0.5949, 0.0803, 0.0503], ["S", 0.2619, 0.7472, 0.9915], ["S", 0.2612, 0.7471, 0.1089], ["Mo", 0.7613, 0.4135, 0.0503], ["S", 0.4284, 0.0804, 0.9912], ["S", 0.4285, 0.0809, 0.109], ["Mo", 0.9285, 0.7476, 0.0502], ["S", 0.595, 0.4141, 0.9914], ["S", 0.5949, 0.414, 0.109], ["Mo", 0.9279, 0.2474, 0.0499], ["S", 0.5934, 0.9124, 0.9919], ["S", 0.595, 0.9138, 0.1094], ["O", 0.2071, 0.2368, 0.7797], ["Al", 0.5434, 0.9095, 0.2847], ["O", 0.9965, 0.4465, 0.6864], ["O", 0.4235, 0.3366, 0.3687], ["O", 0.1992, 0.4506, 0.3938], ["Al", 0.8297, 0.1246, 0.4473], ["Al", 0.8063, 0.4853, 0.754], ["O", 0.795, 0.7376, 0.5215], ["O", 0.9919, 0.1077, 0.2602], ["O", 0.7777, 0.0704, 0.5124], ["O", 0.7368, 0.2241, 0.4506], ["Al", 0.4409, 0.57, 0.8424], ["O", 0.6378, 0.2624, 0.3609], ["O", 0.2771, 0.2953, 0.4759], ["O", 0.4102, 0.9816, 0.7254], ["Al", 0.6403, 0.9085, 0.8494], ["O", 0.9278, 0.4393, 0.3851], ["O", 0.4208, 0.5521, 0.568], ["Al", 0.593, 0.3658, 0.6855], ["O", 0.9238, 0.6531, 0.3436], ["O", 0.251, 0.9245, 0.4833], ["O", 0.9033, 0.8115, 0.7953], ["O", 0.9944, 0.238, 0.4224], ["Al", 0.0512, 0.405, 0.6322], ["O", 0.184, 0.7057, 0.4067], ["O", 0.5805, 0.5371, 0.491], ["O", 0.0459, 0.7805, 0.5479], ["O", 0.2728, 0.7327, 0.5495], ["Al", 0.3309, 0.9132, 0.5395], ["O", 0.1883, 0.5491, 0.2139], ["O", 0.4461, 0.3972, 0.838], ["Al", 0.4602, 0.3569, 0.4866], ["Al", 0.6111, 0.7787, 0.6566], ["Al", 0.5468, 0.0292, 0.6789], ["Al", 0.1292, 0.1058, 0.7325], ["O", 0.9705, 0.7581, 0.4449], ["O", 0.5215, 0.634, 0.779], ["Al", 0.7885, 0.0064, 0.737], ["Nb", 0.3534, 0.1727, 0.6196], ["O", 0.1443, 0.9638, 0.7478], ["O", 0.5011, 0.2706, 0.5401], ["O", 0.9382, 0.7262, 0.6356], ["O", 0.1956, 0.8059, 0.8001], ["Al", 0.7203, 0.741, 0.7747], ["Al", 0.9684, 0.5905, 0.6603], ["O", 0.8663, 0.1925, 0.3292], ["Nb", 0.0741, 0.8646, 0.8263], ["O", 0.6753, 0.0816, 0.7285], ["O", 0.0572, 0.2805, 0.5186], ["O", 0.2779, 0.5471, 0.4779], ["Al", 0.8896, 0.2137, 0.5501], ["O", 0.4582, 0.6065, 0.6705], ["O", 0.025, 0.5523, 0.4868], ["Al", 0.5443, 0.1125, 0.7715], ["O", 0.7008, 0.9518, 0.4327], ["O", 0.964, 0.521, 0.7779], ["Al", 0.0777, 0.6342, 0.5431], ["O", 0.7082, 0.5554, 0.7824], ["Al", 0.8235, 0.0113, 0.3049], ["O", 0.9439, 0.2258, 0.6133], ["O", 0.7832, 0.4971, 0.6858], ["O", 0.4743, 0.4006, 0.7271], ["Al", 0.7168, 0.2265, 0.3059], ["O", 0.017, 0.7561, 0.8851], ["O", 0.9728, 0.0999, 0.7079], ["O", 0.9765, 0.9985, 0.6096], ["O", 0.5627, 0.9052, 0.6442], ["Al", 0.4119, 0.5287, 0.7314], ["O", 0.5483, 0.0057, 0.824], ["Al", 0.5889, 0.9198, 0.4854], ["O", 0.7055, 0.942, 0.2489], ["O", 0.9785, 0.2702, 0.7938], ["Al", 0.0723, 0.8768, 0.4897], ["Al", 0.8173, 0.7283, 0.3436], ["Al", 0.2279, 0.8661, 0.7373], ["O", 0.2481, 0.2153, 0.5756], ["Nb", 0.4543, 0.5077, 0.3424], ["O", 0.0305, 0.5386, 0.6005], ["Al", 0.0995, 0.5469, 0.7378], ["Al", 0.31, 0.2095, 0.8278], ["Al", 0.6364, 0.8126, 0.3888], ["O", 0.5473, 0.7715, 0.5203], ["O", 0.1321, 0.7053, 0.7019], ["O", 0.7247, 0.8277, 0.7094], ["Al", 0.1485, 0.1831, 0.5208], ["O", 0.5438, 0.7342, 0.8691], ["Al", 0.1586, 0.3684, 0.4562], ["O", 0.5776, 0.0798, 0.2813], ["Al", 0.2521, 0.5852, 0.2745], ["O", 0.3567, 0.0304, 0.3881], ["O", 0.6487, 0.3102, 0.7513], ["Al", 0.9417, 0.5189, 0.317], ["O", 0.6348, 0.6062, 0.3196], ["O", 0.7778, 0.2924, 0.5521], ["Al", 0.547, 0.384, 0.7871], ["O", 0.2325, 0.4947, 0.7451], ["O", 0.4793, 0.3782, 0.6324], ["O", 0.789, 0.5109, 0.4401], ["O", 0.1772, 0.0498, 0.8523], ["O", 0.4627, 0.6558, 0.3882], ["O", 0.2112, 0.1462, 0.6696], ["O", 0.6484, 0.9085, 0.3363], ["O", 0.6939, 0.7392, 0.6041], ["Al", 0.4676, 0.2059, 0.3848], ["Al", 0.0234, 0.3521, 0.3625], ["Al", 0.3061, 0.8847, 0.4235], ["O", 0.4256, 0.8299, 0.4461], ["O", 0.0444, 0.0088, 0.5086], ["Al", 0.7732, 0.6561, 0.4587], ["Al", 0.0522, 0.1603, 0.6442], ["Al", 0.3024, 0.6365, 0.4179], ["O", 0.385, 0.7561, 0.285], ["O", 0.0928, 0.4972, 0.3122], ["O", 0.529, 0.187, 0.6576], ["O", 0.2595, 0.4755, 0.8453], ["Al", 0.7506, 0.3588, 0.4094], ["O", 0.7399, 0.0356, 0.893], ["Nb", 0.9042, 0.8185, 0.5864], ["Al", 0.6114, 0.6604, 0.5425], ["Al", 0.3781, 0.4663, 0.6257], ["O", 0.5342, 0.2728, 0.4494], ["Al", 0.1592, 0.3664, 0.7983], ["O", 0.7377, 0.9143, 0.7953], ["O", 0.4444, 0.186, 0.802], ["O", 0.3313, 0.4779, 0.2924], ["O", 0.7341, 0.7281, 0.4049], ["O", 0.8111, 0.3927, 0.282], ["O", 0.5144, 0.0157, 0.5206], ["Nb", 0.6235, 0.2156, 0.511], ["O", 0.883, 0.8992, 0.3245], ["Al", 0.3662, 0.6483, 0.5291], ["Al", 0.9936, 0.6094, 0.4273], ["O", 0.3215, 0.003, 0.5924], ["O", 0.1935, 0.3722, 0.6395], ["H", 0.0448, 0.2049, 0.2501], ["H", 0.2418, 0.6188, 0.189], ["H", 0.0532, 0.0692, 0.2641], ["H", 0.7285, 0.9818, 0.2157], ["H", 0.8241, 0.0435, 0.9068], ["H", 0.9892, 0.6641, 0.8979], ["H", 0.4963, 0.0152, 0.8516], ["H", 0.9276, 0.3134, 0.8067]]}, "definitions": "The barrier for holes is the channel's valence edge less the insulator's, and that for electrons is the insulator's conduction edge less the channel's. By our own rule, the glass's valence edge passes over one filled level for every 20 anions, which in oxides usually puts it 0.2 to 0.7 eV under the highest, and with nitrogen can put it further. Its conduction edge passes over up to as many empty levels that are spread over fewer than ten atoms.", "run_times": ["r²SCAN and HSE06 on the channel in our DFT code, 2 runs (3 to 12 atoms): 8 to 30 s each on 16 vCPUs (AMD EPYC, Intel Xeon).", "melt, quench and vibrations of the glass with PET-MAD, 6 runs (120 atoms): 2,654 to 5,078 s each on 4 vCPUs (AMD EPYC).", "r²SCAN relaxation of the glass in our DFT code, 6 runs (120 atoms): 116 to 517 s each on 16 vCPUs (AMD EPYC, Intel Xeon).", "levels of the glass in our DFT code, once with HSE06 and twice with dielectric-dependent PBE0, 6 runs (120 atoms): 138 to 268 s each on 16 vCPUs (AMD EPYC).", "melt and quench of the film with PET-MAD, 16 runs (142 atoms): 1,192 to 1,710 s each on 4 vCPUs (Intel Xeon).", "relaxation of the sheet on the film with PET-MAD and D3, 16 runs (178 atoms): 500 to 867 s each on 4 vCPUs (AMD EPYC).", "r²SCAN+rVV10 relaxation of the stack in our DFT code, 16 runs (178 atoms): 46 to 135 s each on 16 vCPUs (AMD EPYC, Intel Xeon)."]}